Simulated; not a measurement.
{"formula": "Tl4CdI6", "space_group": "P4/mnc", "property": "relaxed structure and ground state", "method": {"name": "B3LYP", "program": "dft", "in_general": "The crystal is relaxed with density functional theory in a plane-wave PAW code, using B3LYP, a hybrid functional that was fitted to molecules, with a fifth of exact exchange, with spin. DFT starts from a learned potential's guess (PET-MAD or PET-OMat) where that lies near the starting structure, and from the starting structure too where the guess goes far. A few collinear magnetic orders are tried wherever a moment survives, and the relaxation keeps the starting symmetry unless such an order lowers it. All this is at 0 K, for perfectly ordered crystals, without zero-point energy, spin–orbit coupling, a Hubbard U or long-range dispersion forces. Here r²SCAN relaxes each crystal first and searches its magnetic orders. B3LYP then relaxes it again on a coarser k-mesh, and its energy is corrected to the usual mesh by the change that r²SCAN shows between the two. In HSE06, where we tested it, that leaves an error of about 2 meV per atom in an insulator, and up to 20 in a metal. Where both functionals give a crystal no moments and a gap of over 0.15 eV, and r²SCAN shows that the coarser mesh displaces its structure, that is corrected in the same way.", "caveats": ["Spin–orbit coupling, which is left out, may narrow this gap. In our tests on 202 insulators with thallium, pooled over methods from PBE and r²SCAN to hybrids and G₀W₀, it took 0.15 eV off the gap in the median, and up to 1.0."]}, "values": {"volume_Å3_per_atom": 46.08, "density_g_per_cm3": 5.54, "formation_energy_eV_per_atom": -0.789, "band_gap_eV": 3.54, "least_direct_gap_eV": 3.54, "magnetic_order": "none"}, "structure": {"cell": {"a": 9.962, "c": 10.215}, "sites": [["Tl", "8g", 0.177, 0.677, 0.25], ["Cd", "2a", 0, 0, 0], ["I", "4e", 0, 0, 0.2861], ["I", "8h", 0.115, 0.2993, 0]], "relaxed_in": "B3LYP", "starting_structure": "a measured one from the Crystallography Open Database", "before_relaxation": {"space_group": "P4/mnc", "cell": {"a": 9.229, "c": 9.605}, "sites": [["Tl", "8g", 0.1466, 0.6466, 0.25], ["Cd", "2a", 0, 0, 0], ["I", "4e", 0, 0, 0.289], ["I", "8h", 0.1411, 0.3157, 0]]}}, "measured": ["Measured at an unlisted temperature: a = 9.229 Å and c = 9.605 Å (Wang et al., Crystal Growth & Design, 2014; COD 4510234). The relaxed volume is 23.9% larger. In the measured cell, the relaxed fractional coordinates put the farthest atom 0.40 Å from its measured place."], "notes_on_the_results": {"notes": ["Relaxed Tl₄CdI₆: space group P4/mnc, 22 atoms in the primitive cell, 46.08 Å³ per atom, 5.54 g/cm³", "Neighbours: Tl has 6 I (2 at 3.51, 2 at 3.69 and 2 at 3.88 Å) [2 more I at 4.59 Å]. Cd has 6 I (2 at 2.92 and 4 at 3.19 Å) [CdI₆ octahedron]. I1 has 1 Cd at 2.92 Å and 4 Tl at 3.69 Å. I2 has 1 Cd at 3.19 Å and 4 Tl (2 at 3.51 and 2 at 3.88 Å).", "Formation energy: −0.789 eV per atom, from hcp Tl (space group P6_3/mmc), hcp Cd (space group P6_3/mmc) and solid I₂ (space group Cmce).", "Magnetism: no moments.", "r²SCAN had relaxed the crystal to 38.57 Å³ per atom.", "Band gap (B3LYP): 3.54 eV, direct, at Γ. Spin–orbit coupling, which is left out, may narrow this gap. In our tests on 202 insulators with thallium, pooled over methods from PBE and r²SCAN to hybrids and G₀W₀, it took 0.15 eV off the gap in the median, and up to 1.0. On this structure r²SCAN's gap is 2.80 eV, and direct."]}, "run_times": {"this_calculation": ["r²SCAN single point, 3 runs (22 atoms): from 13 s (8 k-points) to 75 s (3×3×3 k-mesh, spin-polarised) on 4 vCPUs, summing to 1.8 min.", "r²SCAN relaxation, 2 runs (22 atoms): 13 s (3×3×3 k-mesh, 6 steps) and 18 s (54 k-points, 2 steps) on 16 vCPUs (AMD EPYC).", "B3LYP relaxation, 2 runs (22 atoms, 8 k-points): 54 s (2 steps) and 5.0 min (8 steps) on 32 vCPUs (AMD EPYC).", "r²SCAN single point with band energies, 2 runs (22 atoms, 3×3×3 k-mesh): 31 s (bands at 17 k-points) and 56 s (bands at 30 k-points) on 16 vCPUs (Intel Xeon).", "B3LYP single point with band energies (22 atoms, 8 k-points, bands at 2 k-points): 40 s on 32 vCPUs (AMD EPYC).", "Together these used 4.1 vCPU-hours."]}}